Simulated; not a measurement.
{"formula": "NiCu3Al4", "space_group": "P4/mmm", "property": "orbital make-up of the electronic states", "method": {"name": "r²SCAN, with Löwdin's projections of the states", "program": "our DFT code", "known_error": "In our tests on 61 crystals, our DFT code and VASP agreed within 0.05 eV on a centre and 1 point on a share nine times in ten, but another choice of orbitals often changes a share by 10 to 60% of itself, and typically moves a centre by 0.1 eV, or by 0.3 for an early metal's d and 0.7 for a metal's p."}, "notes": ["Our DFT code projects the states on free atoms' orbitals, made orthogonal by Löwdin's method, and our own script averages over energy, so counts and shares are approximate.", "A shell's centre is the mean energy of the middle 80% of its filled states, over all its element's atoms, and its marks are the means around their 10% and 90% points. Its count includes its share of the bonds, so a formally empty shell has one too.", "Energies are from the Fermi level, and states are counted down to −12 eV, or −17 for Al 3p. A shell may have gaps between its marks, so its centre is a mean and needn't be a level. Weight in a distant band can pull a mark far out, and the centre too.", "Densities of states are of both spins, and are converged to about 5%, except beside narrow peaks and in dips. Those at the Fermi level are averaged over about 0.1 eV, so beside a steep edge they take in its tail.", "The rest of the states lies in shells that aren't named, such as most elements' outer s, or in no orbital, as between the atoms. Most metals' empty p shells aren't projected on, so their neighbours' counts and shares take in part of that weight."], "structure": {"cell": {"a": 2.921, "c": 11.789}, "sites": [["Ni", "1a", 0, 0, 0], ["Cu", "1b", 0, 0, 0.5], ["Cu", "2g", 0, 0, 0.246], ["Al", "2h", 0.5, 0.5, 0.1169], ["Al", "2h", 0.5, 0.5, 0.3719]], "relaxed_in": "r²SCAN", "starting_structure": "a calculated one from the Alexandria database"}, "values": {"filled_shells": {"Ni 3d": {"electrons_per_atom": 9.0, "centre_eV": -2.68, "lower_mark_eV": -4.3, "upper_mark_eV": -1.3}, "Cu 3d": {"electrons_per_atom": 9.7, "centre_eV": -4.61, "lower_mark_eV": -5.8, "upper_mark_eV": -3.5}, "Al 3p": {"electrons_per_atom": 2.5, "centre_eV": -4.89, "lower_mark_eV": -9.1, "upper_mark_eV": -1.3}}, "states_at_the_fermi_level_per_eV_per_atom": 0.21, "mean_states_per_eV_per_atom_in_ranges_from_the_fermi_level": {"−1.5 to 0 eV": 0.28, "−0.3 to 0 eV": 0.2, "0 to 0.3 eV": 0.22, "0 to 1.5 eV": 0.33}, "shares_at_the_fermi_level_percent": {"Al 3p": 38, "Ni 3d": 15, "Cu 3d": 8, "the rest": 38}, "states_at_the_fermi_level_per_eV_per_atom_of_its_element": {"Ni 3d": 0.26, "Cu 3d": 0.046, "Al 3p": 0.16}}, "ground_state": {"method": "r²SCAN", "program": "our DFT code", "energy_above_hull_meV_per_atom": 47, "magnetic_order": "none"}, "notes_on_the_results": {"notes": ["Within 1.5 eV of the Fermi level the density of states, per eV and atom and averaged over about 0.1 eV, is highest (0.47) at −1.20 eV. Within 1.5 eV of the Fermi level it is lowest (0.19) at −0.25 eV."]}, "run_times": {"this_property": ["Our DFT code, r²SCAN single point with density of states (8 atoms, 432 k-points, 2,904-point k-mesh for the density of states): 40 s on 4 vCPUs (AMD EPYC)."]}}